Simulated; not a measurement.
{"formula": "Rb2ZnPH", "space_group": "P2_1/m", "property": "relaxed structure and formation energy", "method": {"name": "r²SCAN+rVV10", "program": "dft"}, "notes": ["A learned potential took the relaxation's first steps, and DFT finished it. No distortion of lower symmetry was looked for, except any that an order of spins or orbitals brings, so the crystal may be unstable against one.", "The hull is built from a list of measured and predicted phases of these elements, in the same method. Most of those were relaxed by a learned potential and then loosely by DFT, which in a few left the potential's cell as it was.", "The formation energy leaves out zero-point energy, which matters with so much hydrogen.", "A label such as Rb1 counts that element's sites, in the structure's order.", "The formation energy is relative to bcc Rb, hcp Zn, black P (measured enthalpies usually start from red P or else from white P, which lies higher) and H₂ molecules.", "Our list of phases has no other structure of this formula, so none was compared.", "The gap in r²SCAN+rVV10 is typically 20 to 30% too narrow, by our tests."], "structure": {"cell": {"a": 7.071, "b": 4.059, "c": 9.776, "beta": 109.84}, "sites": [["Rb", "2e", 0.1852, 0.25, 0.4056], ["Rb", "2e", 0.2202, 0.25, 0.9509], ["Zn", "2e", 0.5332, 0.25, 0.7524], ["P", "2e", 0.6345, 0.25, 0.2851], ["H", "2e", 0.789, 0.25, 0.8216]], "relaxed_in": "r²SCAN+rVV10", "before_relaxation": {"source": "a calculated one from the Alexandria database", "space_group": "P2_1/m", "cell": {"a": 7.182, "b": 4.116, "c": 10.014, "beta": 110.25}, "sites": [["Rb", "2e", 0.1889, 0.25, 0.4076], ["Rb", "2e", 0.2229, 0.25, 0.9503], ["Zn", "2e", 0.5323, 0.25, 0.7533], ["P", "2e", 0.6359, 0.25, 0.2845], ["H", "2e", 0.789, 0.25, 0.8222]]}}, "values": {"formation_energy_eV_per_atom": -0.425, "energy_above_hull_meV_per_atom": 30, "cohesive_energy_eV_per_atom": 2.27, "band_gap_eV": 2.09, "gap_is_direct": false, "least_direct_gap_eV": 2.24, "density_g_per_cm3": 3.38, "volume_Å3_per_atom": 26.39, "magnetic_order": "none", "dimensions_of_bonding": 3, "is_polar": false, "nearest_neighbours_Å": {"Zn–H": 1.7, "Zn–P": 2.32, "Rb–H": 2.88}, "neighbours": {"Rb1": "2 H at 3.06 Å (83° apart), 3 Zn (1 at 3.45 and 2 at 3.54 Å) and 4 P (2 at 3.50, 1 at 3.67 and 1 at 3.75 Å)", "Rb2": "3 H (1 at 2.88 and 2 at 3.03 Å), 3 Zn (1 at 3.40 and 2 at 3.48 Å) and 3 P (2 at 3.48 and 1 at 3.57 Å)", "Zn": "1 H at 1.70 Å and 2 P at 2.32 Å (P–Zn–P 122°) [ZnHP₂ trigonal plane]", "P": "2 Zn at 2.32 Å (122° apart) and 7 Rb at 3.48 to 3.75 Å", "H": "1 Zn at 1.70 Å and 5 Rb (1 at 2.88, 2 at 3.03 and 2 at 3.06 Å)"}, "lowest_mixture_of_other_formulas": [{"formula": "Rb2ZnH4", "space_group": "Pnma", "share_of_atoms": 0.35, "formation_energy_eV_per_atom": -0.337, "structure_is_from": "the Materials Project"}, {"formula": "Rb4ZnP2", "space_group": "R-3m", "share_of_atoms": 0.35, "formation_energy_eV_per_atom": -0.491, "structure_is_by_analogy": true}, {"formula": "RbZnP", "space_group": "P6_3/mmc", "share_of_atoms": 0.3, "formation_energy_eV_per_atom": -0.55, "structure_is_by_analogy": true}], "energy_above_that_mixture_meV_per_atom": 30}, "notes_on_the_results": {"notes": ["Through its 2 P and 1 H, Zn shares corners with 2 Zn (Zn–P–Zn 122°). That count leaves out Rb.", "No moments survive from a start with parallel spins.", "The band gap is indirect, from a point near k = (0.49, 0.43, 0) to a point near k = (0.3, 0, −0.25). The least direct gap lies at a point near k = (0.3, 0, −0.25). Here k is in the reciprocal axes of the conventional cell."], "on_the_method": {"known_error": "On compounds with a large volume per atom in our tests, it missed measured formation enthalpies by 0.06 eV per atom and volumes by 1.7% on average. Its competing phases and elements may have used any of our builds. Put on one zero, their energies agreed within 0.13 meV per atom in nine of ten, but about one magnetic run in fifty ended in another state."}}, "run_times": {"relaxation_and_ground_state": ["The learned potential PET-MAD, first guess at the structure, which DFT may not use (10 atoms): 10 s on 4 vCPUs (AMD EPYC).", "r²SCAN+rVV10 single point, 2 runs (10 atoms): 13 s (36 k-points, spin-polarised) and 15 s (144 k-points) on 4 vCPUs (Intel Xeon).", "r²SCAN+rVV10 relaxation (10 atoms, 36 k-points, 5 steps): 8 s on 16 vCPUs (Intel Xeon).", "r²SCAN+rVV10 single point with band energies, 2 runs (10 atoms, 36 k-points): 6 s (bands at 98 k-points) and 7 s (bands at 60 k-points) on 16 vCPUs (Intel Xeon).", "r²SCAN+rVV10 single point with band energies (10 atoms, 36 k-points, bands at 15 k-points): 8 s on 4 vCPUs (Intel Xeon).", "Together these used 8.7 vCPU-minutes."]}}